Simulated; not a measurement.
{"formula": "Be2C", "space_group": "Fm-3m", "property": "the elastic constants, and the bulk, shear and Young's moduli", "method": {"name": "small strains, starting from the crystal as relaxed in LAK", "program": "VASP 6.6.1", "run_in": "LAK", "as_run": ["VASP strained the relaxed crystal, in LAK."], "in_general": "The cell is strained slightly along each independent direction, its atoms are relaxed, and the elastic constants are read from the stresses, in the ground state's own method and magnetic order. The moduli are Hill's means for a dense polycrystal at 0 K. They say how a perfect crystal gives at first, and nothing of when it yields or breaks. Our DFT code, VASP or ABINIT gives the forces and stresses, and our own scripts fit the constants to them. Outside our DFT code they also relax the atoms, and they correct VASP's stress for its cutoff."}, "notes": ["VASP strained the relaxed crystal, in LAK."], "values": {"bulk_modulus_in_GPa": 210, "shear_modulus_in_GPa": 251, "Young's_modulus_in_GPa": 539}, "structure": {"cell": {"a": 4.32}, "sites": [["Be", "8c", 0.25, 0.25, 0.25], ["C", "4a", 0, 0, 0]], "relaxed_in": "LAK", "starting_structure": "a measured one from the Crystallography Open Database"}, "notes_on_the_results": {"notes": ["Elastic constants in GPa (atoms relaxed under strains of about 1%): C₁₁ = 614, C₁₂ = 8.3, C₄₄ = 222.", "A polycrystal, by Hill's mean: bulk modulus 210 GPa, shear modulus 251 GPa, Young's modulus 539 GPa, Poisson's ratio 0.07."]}, "run_times": {"this_calculation": ["The learned potential PET-OMat, finite-difference Hessian to precondition DFT's relaxation, 2 runs (3 atoms): 10 to 12 s each on 4 vCPUs (AMD EPYC).", "VASP, LAK relaxation in a fixed cell for the elastic constants, 2 runs (3 atoms, 10×10×10 k-mesh, 2 steps): 30 s each on 4 vCPUs (AMD EPYC).", "Together these used 5.5 vCPU-minutes."]}}